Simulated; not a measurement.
{"formula": "Ir0.25Pd0.75Ge", "space_group": "Pnma", "property": "random alloy", "of": {"alloy": "Ir1-xPdxGe", "x": 0.75}, "method": {"name": "r²SCAN on a special quasirandom cell of 64 atoms, at 0 K and without the entropy of mixing", "program": "The DFT code, and icet 4.0 for the arrangement", "known_error": "We have no test on such alloys, and in our tests on eight alloys of two metals, the mixing energy missed the measured or fitted one by 17 meV per atom on average, and by 48 in Cu–Au."}, "notes": ["Neither end member was found to have moments, and the cell was calculated without spin.", "The formation energy is relative to fcc Ir, fcc Pd (ferromagnetic in r²SCAN, unlike the real metal; the moments lower that metal by about 10 meV per Pd atom) and diamond Ge."], "structure": {"cell": {"a": 5.703, "b": 3.567, "c": 6.267}, "sites": [[{"Ir": 0.25, "Pd": 0.75}, "4c", 0.0018, 0.25, 0.1936], ["Ge", "4c", 0.1875, 0.25, 0.5793]], "relaxed_in": "r²SCAN", "starting_structure": "one between the relaxed IrGe and PdGe, both begun in the structure of IrGe, which is a measured one from the Crystallography Open Database"}, "values": {"mixing_energy_meV_per_atom": -22.7, "interaction_parameter_eV_per_shared_site": -0.242, "formation_energy_eV_per_atom": -0.42, "density_g_per_cm3": 10.45, "volume_Å3_per_atom": 15.93, "volume_above_vegards_law_percent": -0.5}, "ground_state": {"method": "r²SCAN", "program": "dft", "energy_above_hull_meV_per_atom": 0}, "notes_on_the_results": {"notes": ["Among measured and predicted phases the hull is of PdGe (Pnma) and IrPdGe2 (P2_1/m), and lies 19 meV per atom below the end members in this structure, from which the mixing energy is taken. The alloy lies below that hull.", "The mixing energy takes the end members on the cell's own k-points, and would be −21.9 meV per atom with them on their usual meshes. In our tests on small cells of metals, the k-points left errors of up to 4 meV per atom in the mixing energy.", "The structure is the supercell's average, in IrGe's symmetry, and the atoms lie up to 0.12 Å from its sites. A learned potential took the relaxation's first steps, and DFT finished it.", "Another structure of this formula, one from OQMD in space group Pm, lies 4 meV per atom above the crystal, which counts as a tie, and has nearly the same volume."]}, "run_times": {"this_property": ["r²SCAN single point, 5 runs (8 atoms): from 8 s (240 k-points, spin-polarised, light settings) to 22 s (72 k-points, spin-polarised) on 4 vCPUs, summing to 77 s.", "r²SCAN relaxation (8 atoms, 320 k-points, 6 steps): 6 s on 16 vCPUs (AMD EPYC).", "r²SCAN relaxation (8 atoms, 672 k-points, 6 steps): 67 s on 4 vCPUs (Intel Xeon Platinum 8259CL).", "r²SCAN single point with band energies (8 atoms, 360 k-points, bands at 305 k-points): 22 s on 4 vCPUs (Intel Xeon Platinum 8488C).", "r²SCAN single point with density of states (8 atoms, 192 k-points, 1,536-point k-mesh for the density of states): 12 s on 4 vCPUs (Intel Xeon 6975P-C).", "r²SCAN+SOC single point with density of states (8 atoms, 192 k-points, 1,536-point k-mesh for the density of states): 97 s on 4 vCPUs (Intel Xeon Platinum 8488C).", "The learned potential PET-MAD, first guess at the structure, which DFT may not use (8 atoms): 13 s on 4 vCPUs (AMD EPYC).", "r²SCAN single point, 7 runs (8 atoms): from 11 s (240 k-points, light settings) to 49 s (1,000 k-points) on 4 vCPUs, summing to 2.7 min.", "r²SCAN single point (64 atoms, 5×5×5 k-mesh): 9.2 min on 16 vCPUs (Intel Xeon).", "r²SCAN relaxation, 3 runs (5 steps): from 11 s (8 atoms, 320 k-points) to 8.2 min (64 atoms, 48 k-points) on 16 vCPUs (Intel Xeon), summing to 8.7 min.", "r²SCAN single point with band energies (8 atoms, 320 k-points, bands at 292 k-points): 11 s on 16 vCPUs (Intel Xeon).", "The learned potential PET-MAD, relaxations of the shaken end members, with the choice of their supercell (64 atoms): 44 s on 4 vCPUs (AMD EPYC).", "icet and the learned potential PET-MAD, search for a special quasirandom structure, and its relaxation to start DFT from (64 atoms): 39 s on 4 vCPUs (Intel Xeon).", "Together these used 5.4 vCPU-hours.", "Of these, the runs added for a random alloy's supercell (methods run: r²SCAN, a learned potential) used 5.3 vCPU-hours.", "A calculation may also rest on runs that weren't added for it.", "Its runs, timed or not, include those on its pure end members."]}}